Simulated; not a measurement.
{"formula": "La8Ag2Au", "space_group": "C2/m", "property": "electric field gradients and quadrupole couplings", "method": {"name": "r²SCAN", "program": "dft", "known_error": "These runs use's own PAW data, which differ from the ground state's."}, "notes": ["The gradients are for atoms at rest. Vzz is the tensor's principal value of largest size. A coupling is the size of eQVzz/h, for the isotope's tabulated quadrupole moment Q (Stone, IAEA, INDC(NDS)-0833, 2021). A site's number counts its element's sites in the structure's order.", "Spin–orbit coupling is left out, which can move the gradients at and beside Au. In our tests it moved some heavy elements' by next to nothing, and Bi's in Bi₂Se₃ by over half."], "caution": "Some of these results are doubtful; see the notes after them.", "values": {"sites": {"La1": {"Vzz_1e21_V_per_m2": -6.47, "asymmetry": 0.73, "isotope": "139La", "quadrupole_coupling_size_MHz": 32.2, "highest_NQR_line_MHz": 6.52}, "La2": {"Vzz_1e21_V_per_m2": -11.1, "asymmetry": 0.14, "isotope": "139La", "quadrupole_coupling_size_MHz": 55.4, "highest_NQR_line_MHz": 11.8}, "La3": {"Vzz_1e21_V_per_m2": 9.46, "asymmetry": 0.63, "isotope": "139La", "quadrupole_coupling_size_MHz": 47.1, "highest_NQR_line_MHz": 9.69}, "La4": {"Vzz_1e21_V_per_m2": 5.04, "asymmetry": 0.77, "isotope": "139La", "quadrupole_coupling_size_MHz": 25.1, "highest_NQR_line_MHz": 5.04}, "Ag": {"Vzz_1e21_V_per_m2": 9.75, "asymmetry": 0.48}, "Au": {"Vzz_1e21_V_per_m2": -4.1, "asymmetry": 0.84, "Vzz_axis": "along c", "isotope": "197Au", "quadrupole_coupling_size_MHz": 54.2, "highest_NQR_line_MHz": 30.1}}}, "structure": {"cell": {"a": 19.196, "b": 5.389, "c": 7.159, "beta": 108.75}, "sites": [["La", "4i", 0.0888, 0, 0.4675], ["La", "4i", 0.1691, 0, 0.0106], ["La", "4i", 0.2991, 0, 0.6623], ["La", "4i", 0.48, 0, 0.2172], ["Ag", "4i", 0.3285, 0, 0.2622], ["Au", "2a", 0, 0, 0]], "relaxed_in": "r²SCAN", "starting_structure": "a calculated one from the Alexandria database"}, "ground_state": {"method": "r²SCAN", "program": "dft", "energy_above_hull_meV_per_atom": null, "magnetic_order": "none"}, "notes_on_the_results": {"notes": ["At Au, a coarser mesh of k-points changes the gradient by 6%.", "By Löwdin's projections in the DFT code, Au's d orbitals hold 9.55 electrons, and dxy + dx²−y² − (dxz + dyz)/2 − dz² is 0.00, with z along the axis of Vzz. These counts move charge from anions to cations, so they compare only between sites with like neighbours, and to about 0.03 electron. A positive imbalance makes Vzz more positive, but uneven p orbitals, which aren't counted, often outweigh it.", "The gradient at Au is less sure than the known error says. Those of linear gold(I) were 11 to 38% too small, and those of square-planar gold(III) up to 1.9 mm/s off, most of all where the measured one is near zero.", "At La1, La2, La3, La4 and Ag, a coarser mesh of k-points may change the gradient by up to a quarter, or by 0.04 × 10²¹ V/m² where it is small.", "Where the asymmetry is near 1, Vzz's sign and axis say little.", "The remaining notes are on the crystal's structure and ground state.", "We don't give the energy above the hull, which is in doubt."]}, "run_times": {"this_property": ["r²SCAN single point with electric field gradients (11 atoms, 576 k-points): 4.6 min on 4 vCPUs (Intel Xeon).", "r²SCAN single point with electric field gradients on a coarser k-mesh as a check (11 atoms, 240 k-points): 86 s on 4 vCPUs (Intel Xeon).", "r²SCAN single point (11 atoms, 240 k-points): 21 s on 16 vCPUs (AMD EPYC).", "Together these used 30 vCPU-minutes."]}}